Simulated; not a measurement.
{"step": "C2H5* + O* → CH3CH* + OH*", "face": "Rh(211)", "about": "Part of a network of reactions for the thermal atomic layer deposition of Rh on itself. The slab was cut from the crystal at rev-vdW-DF2's lattice (a = 3.811 Å), and is 8.4 Å thick, with its lowest 50% of atoms held. It has (111) terraces three atoms wide, between (100) steps. In rev-vdW-DF2's tests of this slab with Cl, CO and an adatom, a finer k-mesh than the energies' moved an energy of adsorption by up to 0.02 eV (1.3%), a wider cell (where the site was the same) by 0.006 eV (0.4%), and more held layers by 0.03 eV (1.7%), where the percentages are of those energies' mean size. The clean slab has no moment in rev-vdW-DF2, but r²SCAN+rVV10 has a magnetic state that is 2 meV an atom lower, which isn't used.", "method": "Plane-wave PAW DFT in our DFT code. rev-vdW-DF2 made the structures and vibrations, from starts that learned potentials proposed, and r²SCAN+rVV10, optB88-vdW and RPBE are single points on those structures. optB88-vdW is close kin to rev-vdW-DF2, so their agreement shows little, and RPBE has no dispersion, so it binds large fragments too weakly. A star marks what is adsorbed. Each fragment is alone in its cell on a clean face, where a film that grows is crowded and rough. Energies are electronic, with no zero-point energy unless they say so. The slab is Rh72, with its lowest 36 atoms held, in a cell of 1.07 nm² by 25 Å, with a dipole correction. Its k-mesh is 2×2 shifted for structures and 3×3 for energies, which are extrapolated from a Gaussian smearing of 0.2 eV. Each energy had a search for lower electronic states. rev-vdW-DF2's also tested for a magnet, and the other methods have spin only where it found one. Wavenumbers are with the slab held still, so by the reduced mass the stretch of a bond to one of its atoms is too low, by up to about half where that atom is much the lighter. Reactants and products are each at their lowest found, and apart, from runs that aren't among those timed here. Atoms count as bonded within 1.22 times the sum of their covalent radii plus 0.1 Å, and hollows of different stacking aren't told apart.", "search": "The learned potential PET-MAD began 18 scans and 40 guesses with the bonds half made, and refined the lowest, which it also tried at 24 other places. Another learned potential climbed from 32 copies of the lowest tops. DFT tried 2 of the lowest paths, and a lower one may exist. Moves between sites and conformers are taken to be faster than the step. One calculator jumped between all these structures, which is the likely cause of any warning on its trajectory's energy.", "known_errors": ["Against 15 barriers of small molecules on Ru, Rh, Ir and NiAl, derived from measurements (three are those of functionals that match molecular beams, one of them RPBE), the mean absolute error was 0.41 eV (46% of the mean size) in rev-vdW-DF2, 0.50 (55%) in r²SCAN+rVV10, 0.35 (39%) in optB88-vdW and 0.16 (18%) in RPBE. On average rev-vdW-DF2 put the 7 from the gas 0.56 eV (77%) too low, the 5 splittings on the surface 0.29 eV (31%) too low and the 3 recombinations 0.28 eV (22%) too high. In rev-vdW-DF2, 29 differences between them of over 0.2 eV (0.87 on average) were 58% off, and 86% had the right sign. So rev-vdW-DF2 missed our pass mark (0.2 eV and 25%, with differences under 50% off and 85% right in sign). RPBE met it. Trends between faces are barely tested. No measured case had a halogen, a precursor or a large ligand, or was on Mo or a silicide.", "A random 162 steps were searched again on PET-MAD alone, about three times as hard and from another seed. In rev-vdW-DF2 its top was over 0.1 eV lower (about 14% of a typical barrier) in 24, and that much higher in 11. Only 10 of the lower ones were converged saddles that lead to the products, and those were at most 0.5 eV lower.", "As a test of the program alone, VASP made r²SCAN+rVV10 single points on the same structures for 1099 steps of smaller fragments without spin. Its barriers differed from our DFT code's by a mean 0.004 eV (0.6% of their mean size), and by at most 0.03."], "outcome": "The top is a saddle that was converged on DFT's forces, with a negative curvature along its mode. DFT relaxations from its two sides gave the structures before and after it. Those could stop at 0.05 eV/Å, so either may be a shelf and no true minimum.", "top_above_the_reactants_eV": {"rev-vdW-DF2": 1.15, "r²SCAN+rVV10": 1.13, "optB88-vdW": 1.25, "RPBE": 1.57, "range": "0.44 eV, 35% of their mean size (0.12 eV without RPBE)"}, "reaction_energy_eV": {"rev-vdW-DF2": -0.32, "r²SCAN+rVV10": -0.36, "optB88-vdW": -0.32, "RPBE": -0.3, "range": "0.06 eV, 18% of their mean size (0.04 eV without RPBE)", "signs": "agree"}, "rates": {"about": "By transition-state theory, at kT/h over the highest in free energy of the top and the two sides, with no tunnelling, diffusion or count of equivalent paths. Where two fragments meet, a constant is per site, and is to be multiplied by both coverages. The adsorbate's atoms vibrate harmonically on a rigid slab, with imaginary modes and those under 50 cm⁻¹ raised to that, which understates the entropy of what is loosely bound.", "°C": [200, 300, 400], "forward": {"rev-vdW-DF2_zero_point_change_to_the_top_eV": -0.17, "rev-vdW-DF2_prefactor_over_the_top_at_300_°C_per_s": "1.1e+12", "log10_rate_constant_per_s": {"rev-vdW-DF2": [1.5, 3.4, 4.7], "r²SCAN+rVV10": [1.7, 3.5, 4.8], "optB88-vdW": [0.4, 2.5, 3.9], "RPBE": [-2.9, -0.3, 1.6], "range": [4.6, 3.8, 3.2], "range_without_RPBE": [1.3, 1.0, 0.9]}}, "backward": {"rev-vdW-DF2_zero_point_change_to_the_top_eV": -0.17, "rev-vdW-DF2_prefactor_over_the_top_at_300_°C_per_s": "9.2e+11", "log10_rate_constant_per_s": {"rev-vdW-DF2": [-1.8, 0.6, 2.3], "r²SCAN+rVV10": [-2.1, 0.4, 2.1], "optB88-vdW": [-3.0, -0.4, 1.5], "RPBE": [-6.1, -3.0, -0.7], "range": [4.3, 3.6, 3.0], "range_without_RPBE": [1.2, 1.0, 0.8]}}}, "in_rev-vdW-DF2": {"apart": {"C2H5*": "C to 2 Rh; H to 1 Rh", "O*": "O to 2 Rh", "CH3CH*": "C to 2 Rh", "OH*": "O to 2 Rh"}, "along_the_path": {"before": {"eV_against_the_top_on_the_structures_mesh": -0.5, "parting_C1–H2_Å": 1.1, "forming_H2–O8_Å": 2.09, "bonded": "C to 2 Rh; H to 1 Rh; O to 2 Rh"}, "top": {"eV_against_the_top_on_the_structures_mesh": 0.0, "parting_C1–H2_Å": 1.33, "forming_H2–O8_Å": 1.27, "bonded": "C to 2 Rh; H to 1 Rh; O to 2 Rh"}, "after": {"eV_against_the_top_on_the_structures_mesh": -0.97, "parting_C1–H2_Å": 2.81, "forming_H2–O8_Å": 0.98, "bonded": "C to 2 Rh; O to 2 Rh"}}, "at_the_top": {"bonds_to_the_slab_Å": {"C1–Rh(s)": [2.1, 2.14], "H3–Rh(s)": [1.96], "O8–Rh(s)": [1.96, 1.98]}, "own_bonds_Å": {"C1–H2": 1.33, "C1–H3": 1.15, "C1–C4": 1.51, "C4–H5": 1.1, "C4–H6": 1.1, "C4–H7": 1.13}, "bader_charge_e": -0.72, "bader_charges_e": {"C1": -0.4, "H2": 0.38, "H3": 0.07, "C4": 0.01, "H5": 0.03, "H6": 0.03, "H7": -0.01, "O8": -0.83}, "work_function_eV": {"clean": 5.15, "with_it": 4.97}, "d_band_centre_of_the_bonded_atoms_when_clean_eV": -1.73, "largest_move_of_a_slab_atom_Å": 0.19, "wavenumbers_cm-1": "1381i 123 156 181 223 279 354 383 489 547 756 900 963 991 1034 1147 1252 1330 1365 1413 2479 2542 2925 2986", "structure_Å": "C1 0.00 0.00 0.71; H2 -1.13 -0.61 1.07; H3 -0.58 0.95 0.99; C4 1.06 -0.42 1.70; H5 1.07 0.24 2.58; H6 0.89 -1.46 2.02; H7 2.13 -0.41 1.32; O8 -2.13 -1.35 1.30; Rh(s) -0.10 -0.91 -1.18; Rh(s) 0.29 1.65 -0.63; Rh(s) -1.51 -2.78 0.07; Rh(s) -3.61 -0.93 0.07"}}, "run_times": ["a search for a fragment's poses with the learned potential PET-MAD (79 atoms): 133 s on 16 vCPUs (AMD EPYC).", "a search for a step's saddles with the learned potential PET-MAD (80 atoms): 1,527 s on 16 vCPUs (AMD EPYC).", "rev-vdW-DF2 search for a saddle and its ends in our DFT code, with the learned potential PET-MAD choosing the steps (80 atoms): 717 s on 16 vCPUs (AMD EPYC).", "rev-vdW-DF2 relaxation of a slab in our DFT code (72 atoms): 34 s on 16 vCPUs (AMD EPYC).", "rev-vdW-DF2 single point on a slab in our DFT code, with a search for lower electronic states, 3 runs (72 to 80 atoms): 25 to 534 s each on 16 vCPUs (AMD EPYC, Intel Xeon).", "r²SCAN+rVV10 single point on a slab in our DFT code, with a search for lower electronic states, 2 runs (72 to 80 atoms): 122 to 286 s each on 16 vCPUs (AMD EPYC, Intel Xeon).", "optB88-vdW single point on a slab in our DFT code, with a search for lower electronic states, 2 runs (72 to 80 atoms): 38 to 52 s each on 16 vCPUs (AMD EPYC).", "RPBE single point on a slab in our DFT code, with a search for lower electronic states, 2 runs (72 to 80 atoms): 29 to 43 s each on 16 vCPUs (AMD EPYC).", "searches for saddles and their ends with a learned potential, and not DFT (80 atoms): 6 s on one shared H100.", "rev-vdW-DF2 force constants of an adsorbate by finite differences in our DFT code, 2 runs (80 atoms): 598 to 812 s each on 16 vCPUs (Intel Xeon)."]}